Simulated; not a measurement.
{"material": "amorphous Si₅₂La₂₉Zr₁₉ oxynitride with 35% N", "nominal_atomic_percent": {"La": 11.25, "N": 21.43, "O": 39.79, "Si": 20.17, "Zr": 7.37}, "how_its_cells_were_made": "The learned potential PET-MAD-S 1.6 cooled 6 melts of about 98 atoms (starting temperature 3700 to 4100 K) at 81 to 91 K/ps, with its pressure corrected to DFT's, to 45% of their starting temperature, and then to 300 K in a few ps. VASP, in r²SCAN+rVV10 without spin, then relaxed each glass's atoms and volume at 0 K. Springs kept the hot anions from pairing. So fast a quench leaves more disorder than a real glass has, and the composition may really crystallise or unmix.", "cell": "Number 2 of 6. One cell's values scatter about the glass's.", "atoms_in_the_cell": {"La": 11, "N": 21, "O": 39, "Si": 20, "Zr": 7}, "structure": {"method": "A learned potential's quench, last relaxed in r²SCAN+rVV10 by our DFT code.", "cubic_cell_side_angstrom": 10.97, "positions_angstrom": {"La": [[8.0, 9.54, 1.87], [10.22, 5.87, 0.21], [2.46, 1.65, 4.22], [2.54, 8.68, 0.54], [3.74, 6.49, 7.97], [3.91, 2.47, 0.83], [2.71, 10.51, 7.59], [6.55, 0.62, 7.14], [5.52, 5.93, 0.11], [10.46, 4.11, 4.38], [7.85, 6.66, 7.79]], "N": [[3.26, 6.64, 10.28], [0.7, 1.15, 8.38], [3.49, 4.8, 1.33], [8.63, 10.7, 10.76], [10.26, 4.33, 8.45], [8.21, 3.1, 3.48], [4.73, 8.9, 7.23], [5.84, 7.01, 8.95], [10.21, 3.78, 1.76], [7.15, 1.71, 9.27], [0.02, 9.81, 6.35], [7.76, 6.02, 3.88], [7.51, 4.35, 8.51], [8.19, 8.21, 5.6], [6.55, 7.51, 1.85], [5.57, 8.0, 4.47], [2.05, 4.19, 4.23], [7.08, 9.55, 8.57], [3.07, 6.43, 5.36], [7.84, 5.0, 1.24], [5.16, 10.72, 5.1]], "O": [[8.77, 4.35, 6.13], [1.23, 9.53, 9.39], [3.25, 1.64, 6.58], [7.03, 0.55, 3.22], [9.14, 7.33, 1.8], [1.3, 6.6, 1.11], [6.66, 2.28, 5.29], [0.47, 10.1, 0.92], [9.69, 10.31, 8.47], [0.58, 6.61, 9.01], [1.88, 8.04, 7.12], [5.32, 9.78, 2.47], [5.45, 3.67, 10.3], [10.47, 1.16, 2.26], [8.74, 0.7, 5.17], [10.24, 6.84, 6.93], [3.6, 4.24, 6.64], [6.43, 6.04, 6.03], [3.86, 7.51, 2.36], [0.17, 2.01, 10.83], [6.01, 0.4, 0.25], [2.9, 3.09, 8.86], [1.54, 10.7, 3.31], [3.38, 0.13, 0.13], [4.49, 1.34, 2.89], [0.29, 2.1, 5.34], [1.35, 4.46, 10.62], [5.37, 2.87, 7.77], [7.96, 2.19, 0.9], [0.77, 7.61, 4.61], [8.97, 2.09, 7.45], [1.77, 2.39, 1.92], [4.59, 0.46, 8.79], [9.99, 9.76, 3.16], [4.77, 9.2, 10.04], [9.26, 8.14, 9.55], [3.09, 9.11, 5.16], [1.18, 4.97, 6.8], [5.14, 4.56, 3.78]], "Si": [[7.78, 1.64, 4.25], [3.77, 2.86, 7.51], [5.29, 8.15, 2.8], [2.42, 4.92, 5.69], [2.37, 5.59, 0.3], [2.12, 7.81, 5.48], [6.42, 3.2, 9.08], [7.5, 1.1, 10.74], [4.74, 9.14, 5.52], [8.48, 3.5, 1.8], [0.07, 5.69, 7.79], [0.21, 10.66, 2.45], [0.22, 2.43, 1.48], [5.41, 0.15, 3.49], [7.83, 6.39, 2.23], [4.75, 10.83, 10.28], [8.48, 9.62, 9.4], [8.83, 3.69, 7.67], [5.66, 8.66, 8.67], [7.04, 7.19, 4.94]], "Zr": [[10.05, 8.7, 4.95], [6.83, 4.34, 4.85], [3.52, 5.48, 3.24], [0.89, 3.05, 9.14], [10.35, 0.86, 6.59], [0.01, 8.51, 8.08], [10.91, 0.09, 10.04]]}}, "density": {"method": "The volume that VASP's r²SCAN+rVV10 gave after the learned potential's quench.", "known_error": "It was 4% from the measured density (root mean square) in 45 oxide glasses and dense films.", "g_per_cm3": 4.59}, "thermal_conductivity": {"method": "Calculated by the harmonic theory of Allen and Feldman, in r²SCAN+rVV10 without spin, by our plane-wave PAW DFT code. That relaxed the cell's atoms again at its volume, to 0.003 eV/Å, and found its force constants by perturbation theory, at 500 eV and Γ. They were interpolated to 4×4×4 wavevectors, with the long-ranged forces of the Born charges. A mode's diffusivity sums its couplings to the others by the heat flux, and we gave that sum's delta function a Gaussian's standard deviation of 1.4 meV, which is four spacings of the lower half of the modes. The modes have Bose–Einstein statistics, and the structure is frozen at every temperature. Anharmonicity, the long free paths of sound waves, any electrons' heat and a film's interfaces are left out.", "known_error": "It usually reads low, and it failed its check on films. For about 55 bulk oxide glasses at room temperature, it gave a median 0.8 of the measured value, and 0.65 to 1.1 for eight in ten. About a quarter of those were measured as diffusivities, which we multiplied by our own heat capacities. For 19 oxide and nitride films the median was 0.8 too, but that range was 0.5 to 1.6, and it predicted the changes between one laboratory's films no better than assuming none. In–Zn and In–Ga–Zn oxides read 0.45 to 0.75, and no oxide of Hf or Zr could be checked. Other temperatures are nearly unchecked, and the cold values can be much lower still, as Si₃N₄'s was at 100 K.", "at_300_k_w_per_m_k": 0.698, "along_x_y_and_z_at_300_k_w_per_m_k": [0.72, 0.747, 0.627], "by_temperature_w_per_m_k": {"100 K": 0.351, "150 K": 0.481, "200 K": 0.576, "250 K": 0.646, "300 K": 0.698, "400 K": 0.767, "500 K": 0.808, "600 K": 0.834}}, "dielectric_response": {"method": "Perturbation theory in r²SCAN+rVV10 by our DFT code, on a shifted 2×2×2 mesh, with the ions' part from the harmonic modes at Γ. One soft mode can dominate that part in a cell.", "known_error": "These weren't themselves checked against measurements. In 356 oxide cells both constants were a median 2% above those of a method in VASP, whose static constant erred by about 25% against measured oxides. That one was 1.6 to 1.8 times too high for five of nine films with much La or Zr, and only 0.4 to 0.6 of the four highest measured constants, those of Nb₂O₅, SrTa₂O₆, LaLuO₃ and a bismuth borate.", "electronic_dielectric_constant": 4.1, "static_dielectric_constant": 15.3, "mean_born_charges_e": {"La": 4.13, "N": -2.7, "O": -2.21, "Si": 3.24, "Zr": 4.66}}, "run_times": ["r²SCAN+rVV10 relaxation, perturbation theory with a field and Allen–Feldman sums in our DFT code (98 atoms): 457 s on 16 vCPUs (AMD EPYC)."]}